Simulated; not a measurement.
{"formula": "ZrPd7As2", "space_group": "I4/mmm", "property": "optical response and colour of a metal", "method": {"name": "r²SCAN", "program": "dft", "known_error": "In our tests on 21 metals, its reflectance near 633 nm missed the measured one by 4 percentage points in the median, but by 19 to 28 in copper, TiN and AuAl₂, and in an earlier test by 38 in VN."}, "notes": ["The spectrum is that of independent particles, without local fields or spin–orbit coupling. The free electrons' damping isn't calculated, but taken as 0.1 eV. The transitions between bands are smeared by 0.1 eV, and their lifetimes, which would smooth peaks and dips, are left out.", "A reflectance is a flat surface's at normal incidence, and the colour is that of its mirror reflection in daylight. They and ε are means over polarisations. The film is free-standing and has that mean ε, and the sunlight is AM1.5G. The sphere is far smaller than the wavelength, and a value for a range is a mean over photon energy.", "The lowest plasmon is taken as the first energy at which ε₁ rises through zero with an ε₂ under 2, or under 5 if that zero is sharp."], "values": {"unscreened_plasma_energy_of_free_electrons_eV": 3.72, "least_unscreened_plasma_energy_over_polarisations_eV": 3.0, "polarisation_of_plasmon_and_onset": "across c", "lowest_plasmon_eV": null, "interband_onset_eV": null, "reflectance_percent": {"450 nm": 53, "550 nm": 57, "633 nm": 57, "650 nm": 57}, "permittivity_at_633_nm": {"ε1": 1.5, "ε2": 30}, "interband_ε2": {"0.5 eV": 33, "0.75 eV": 20, "1 eV": 19, "1.25 eV": 15, "1.5 eV": 26, "2 eV": 29, "3 eV": 12, "5 eV": 8.4}, "colour_CIELAB": {"L*": 80, "a*": -3, "b*": 3, "C*": 4}, "sunlight_absorbed_by_an_opaque_piece_percent": 45, "daylight_through_a_10_nm_film_percent": 18, "width_of_hyperbolic_range_eV": 0.0, "absorption_of_a_small_sphere_in_water_um2_per_um3": {"400 to 700 nm": 15, "700 to 1350 nm": 4.4}, "mean_interband_ε2_from_800_to_2500_nm": 21}, "structure": {"cell": {"a": 4.071, "c": 19.907}, "sites": [["Zr", "2a", 0, 0, 0], ["Pd", "2b", 0, 0, 0.5], ["Pd", "4d", 0, 0.5, 0.25], ["Pd", "8g", 0, 0.5, 0.0987], ["As", "4e", 0, 0, 0.3255]], "relaxed_in": "r²SCAN", "starting_structure": "a calculated one from the Alexandria database"}, "ground_state": {"method": "r²SCAN", "program": "dft", "energy_above_hull_meV_per_atom": 12, "magnetic_order": "none"}, "notes_on_the_results": {"notes": ["The free electrons' plasma energy is 3.72 eV (4.0 across c and 3.0 along c). The plasmon is given for light polarised across c, where the crystal conducts best. That polarisation's ε₁ first rises through zero at 1.05 eV, but with an ε₂ of 20 that is too damped to count as a plasmon. That polarisation has no plasmon up to 24 eV.", "Up to 8 eV, the mean ε₂ of the transitions between bands has local peaks of 32 at 1.8 eV and 14 at 3.8 eV. For light polarised across c, the ε₂ of the transitions between bands is already over 1 at 0.3 eV, the lowest energy that is looked at, so no onset is given.", "At 633 nm, by axis, ε is 2.1 + 21i across c and 0.44 + 50i along c. Depending on the polarisation, it reflects 53% across c and 67% along c, a contrast of 15 points by the unrounded values.", "The absorption of a small sphere of it in water has no strong, clear peak between 0.5 and 5 eV, but rises to 62 μm² per μm³ by 5 eV. The sphere's plasmon needs ε₁ near −3.5 and a small ε₂.", "From 2.94 eV to 3.52 eV, ε₁ is negative for one polarisation and positive for another, and that is the widest of several such stretches. But to count as hyperbolic it has to be larger in size than ε₂ in both, and no such range is 0.05 eV wide. Within that stretch it comes nearest at 3.31 eV, where ε is 2.4 + 12i across c and −2.0 + 10i along c."]}, "run_times": {"this_property": ["r²SCAN single point with independent-particle optics (10 atoms, 512 k-points, 176 bands, k·p interpolation between the k-points): 2.3 min on 4 vCPUs (AMD EPYC)."]}}